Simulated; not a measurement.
{"formula": "AgNbO3", "space_group": "Pbcm", "property": "the paramagnet's gap, local moments and mass enhancement, from its d electrons' repulsion", "method": {"name": "DFT+DMFT, starting from the crystal as relaxed in r²SCAN", "program": "w2dynamics 1.1.5; Quantum ESPRESSO 7.5; TRIQS 4.0.2", "settings": {"double_counting": "following", "kelvin": 600, "anion_u": true}, "run_in": "r²SCAN+DMFT at 600 K", "by_quantity": ["band gap: r²SCAN+DMFT at 600 K, paramagnetic"], "in_general": "Dynamical mean-field theory solves open d shells' density–density repulsion by quantum Monte Carlo, without magnetic order, spin–orbit coupling or correlations between atoms. It starts from DFT, with a fixed U lowering anions' p levels. U is from linear response (±0.5 eV), and J 70% of the atom's. Gaps are mostly within 1 eV of measurement (Fe₂O₃'s is nearly doubled), γ within about threefold. Some Mott insulators stay metallic. Its bands are r²SCAN's, or PBEsol's if that loop fails, lets a d count run away or loses a high spin. In our tests its gaps on r²SCAN's and PBEsol's bands differed by up to about 0.8 eV, either way. On r²SCAN's its γ was lower in 9 of 10 metals, typically by 15%, and so further below measurement in 8. On r²SCAN's bands over a third of the high-spin oxides of Mn, Fe and Co didn't settle, and so got no values. On PBEsol's, the fluoride MnF₂'s gap is 2 to 4 eV too narrow. Quantum ESPRESSO gives the bands and U. TRIQS gives the orbitals and lattice sums, and w2dynamics the Monte Carlo, which TRIQS repeats. Our own scripts run the loop, fit the self-energy, and derive gaps, masses and γ.", "caveats": ["A broad band may give none, though it holds many states. The gap is found from a self-energy that is continued from imaginary frequencies, so gaps that differ by under about 0.4 eV may differ only by noise.", "Hund's coupling, the double counting and the use of a U on anions were chosen here to suit measured gaps, masses and heat capacities, perhaps including this crystal's."]}, "values": {"paramagnet's_state_by_DMFT_(insulator_semimetal_bad_metal_damped_metal_or_Fermi_liquid)": "insulator", "paramagnet's_gap_by_DMFT_in_eV": 2.3, "magnetic_ions'_share_of_the_states_at_the_poorer_edge_of_the_gap_by_DMFT_taken_as_0_if_there_is_no_gap_or_a_wide_band_sets_it_in_%": 0, "mass_enhancement_by_DMFT": null, "electronic_heat_capacity_coefficient_γ_by_DMFT_per_formula_unit_in_mJ/(mol_K²)": null, "paramagnet's_largest_lasting_local_moment_along_one_axis_by_DMFT_in_μB": 0, "largest_instantaneous_local_moment_along_one_axis_by_DMFT_in_μB": 1.35}, "structure": {"cell": {"a": 5.575, "b": 5.639, "c": 15.579}, "sites": [["Ag", "4c", 0.2414, 0.25, 0], ["Ag", "4d", 0.2377, 0.2201, 0.25], ["Nb", "8e", 0.2565, 0.7182, 0.125], ["O", "4c", 0.8088, 0.25, 0], ["O", "4d", 0.3052, 0.7714, 0.25], ["O", "8e", 0.0415, 0.034, 0.6398], ["O", "8e", 0.461, 0.0413, 0.1102]], "relaxed_in": "r²SCAN", "starting_structure": "a measured one from the Crystallography Open Database"}, "notes_on_the_results": {"notes": ["DFT+DMFT of the paramagnet at 600 K, by w2dynamics and TRIQS on Quantum ESPRESSO's r²SCAN bands without spin (with a GGA's pseudopotentials). The p levels are lowered by a fixed U, from linear response in other compounds: 8 eV on O. The d shells have U from linear response in PBEsol and J at 70% of the free atom's: 3.1 and 0.48 eV for Nb. Those of Ag1 and Ag2 have too few states just above or just below the Fermi level to count as open, and were left as bands.", "The paramagnet is an insulator, with a gap of 2.3 eV, where the bands have a gap of 2.0 eV. In their nearest 0.5 eV, the main bodies of states are 1% Nb d on the filled side and 88% Nb d on the empty one.", "Nb's d shell holds 2.19 electrons with its share of the bonds (2.35 in the bands), and that number fluctuates by ±1.12. Electrons in each orbital, lowest level first (x lies along a, and z at right angles to a and b): t₂g 0.42; t₂g 0.43; t₂g (dx²−y²) 0.44; eg 0.45; eg 0.45.", "Nb's moment is 1.35 μB at any instant, as a root mean square along one axis, and 0.00 μB of that lasts rather than being screened. Its d states peak at about −7.4, +2.7 and +5.9 eV from the middle of the gap. Peaks that lie over 1 eV away are rough, and may merge. A broad band may give none, though it holds many states. The gap is found from a self-energy that is continued from imaginary frequencies, so gaps that differ by under about 0.4 eV may differ only by noise."]}, "run_times": {"this_calculation": ["Quantum ESPRESSO, DFPT@PBEsol linear-response Hubbard U with its ground state (40 atoms, 1 perturbed atom, coarse k- and q-meshes): 32 min on 16 vCPUs (AMD EPYC)."]}}